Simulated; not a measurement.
{"formula": "Y5Cu2Sn", "space_group": "I4/mcm", "property": "relaxed structure and formation energy", "method": {"name": "r²SCAN", "program": "dft", "known_error": "On alloys and other crystals with few anions or none in our tests, it missed measured formation enthalpies by 0.05 eV per atom and volumes by 1.5% on average. Its competing phases and elements may have used any of our builds. Put on one zero, their energies agreed within 0.13 meV per atom in nine of ten, but about one magnetic run in fifty ended in another state."}, "notes": ["A learned potential took the relaxation's first steps, and DFT finished it. No distortion of lower symmetry was looked for, except any that an order of spins or orbitals brings, so the crystal may be unstable against one.", "The values with spin–orbit coupling rest on a further run, with no atom moved and the spins started along c. All the others leave it out.", "The hull is built from a list of measured and predicted phases of these elements, in the same method. Most of those were relaxed by a learned potential and then loosely by DFT, which in a few left the potential's cell as it was.", "In our tests the cohesive energies of 22 transition metals missed by 0.4 eV per atom on average, and a compound carries its elements' errors in proportion.", "The states at the Fermi level are averaged over about 0.1 eV.", "A label such as Y1 counts that element's sites, in the structure's order.", "The formation energy is relative to hcp Y (ferromagnetic in r²SCAN, unlike the real metal; the moments lower that metal by about 40 meV per Y atom), fcc Cu and grey Sn.", "Our list of phases has no other structure of this formula, so none was compared.", "r²SCAN puts grey tin, the reference for Sn, about 0.1 eV per atom too far below white tin, the metal (against the real difference in Mehl et al., arXiv:2010.07168). So a metal's formation energy can be about 0.1 eV too high for each Sn atom, as our fit to measured intermetallics also finds, with a wide scatter. That changes its energy above the hull only where elemental Sn is a competing phase."], "caution": "Some of these results are doubtful; see the notes after them.", "values": {"formation_energy_eV_per_atom": -0.387, "energy_above_hull_meV_per_atom": 23, "cohesive_energy_eV_per_atom": 4.34, "band_gap_eV": 0.0, "states_at_fermi_level_per_eV_per_atom": 0.9, "unenhanced_sommerfeld_coefficient_mJ_per_K2_per_mol_of_atoms": 2.12, "density_g_per_cm3": 5.63, "volume_Å3_per_atom": 25.46, "magnetic_order": "antiferromagnetic", "kind_of_order_is_decided_in_this_method": true, "net_moment_μB_per_formula_unit": 0.0, "formation_energy_with_spin_orbit_eV_per_atom": -0.388, "band_gap_with_spin_orbit_eV": 0.0, "states_at_fermi_level_with_spin_orbit_per_eV_per_atom": 0.9, "dimensions_of_bonding": 3, "is_polar": false, "nearest_neighbours_Å": {"Cu–Cu": 2.83, "Y–Cu": 2.92, "Y–Sn": 3.29}, "neighbours": {"Y1": "4 Cu at 3.10 Å, 2 Sn at 3.29 Å and 8 Y at 3.50 Å", "Y2": "3 Cu (2 at 2.92 and 1 at 3.03 Å), 2 Sn at 3.29 Å and 7 Y at 3.50 to 3.79 Å", "Cu": "1 Cu at 2.83 Å and 8 Y (4 at 2.92, 2 at 3.03 and 2 at 3.10 Å)", "Sn": "10 Y at 3.29 Å"}, "lowest_mixture_of_other_formulas": [{"formula": "YCu", "space_group": "Pnma", "share_of_atoms": 0.5, "formation_energy_eV_per_atom": -0.242, "structure_is_from": "the Materials Project"}, {"formula": "Y5Sn3", "space_group": "P6_3/mcm", "share_of_atoms": 0.333, "formation_energy_eV_per_atom": -0.866, "structure_is_from": "the Materials Project"}, {"formula": "Y", "share_of_atoms": 0.167}], "energy_above_that_mixture_meV_per_atom": 23}, "structure": {"cell": {"a": 7.874, "c": 13.143}, "sites": [["Y", "4c", 0, 0, 0], ["Y", "16l", 0.1579, 0.6579, 0.1413], ["Cu", "8h", 0.3728, 0.8728, 0], ["Sn", "4a", 0, 0, 0.25]], "relaxed_in": "r²SCAN", "before_relaxation": {"source": "a calculated one from the Alexandria database", "space_group": "I4/mcm", "cell": {"a": 7.89, "c": 13.178}, "sites": [["Y", "4c", 0, 0, 0], ["Y", "16l", 0.1573, 0.6573, 0.1424], ["Cu", "8h", 0.372, 0.872, 0], ["Sn", "4a", 0, 0, 0.25]]}}, "notes_on_the_results": {"notes": ["DFT often gives a metal weak moments that the real one lacks, so this one's may not be real."]}, "run_times": {"relaxation_and_ground_state": ["The learned potential PET-MAD, first guess at the structure, which DFT may not use (16 atoms): 13 s on 4 vCPUs (AMD EPYC).", "r²SCAN single point, 2 runs (16 atoms): 12 s (5×5×5 k-mesh, light settings) and 41 s (3×3×3 k-mesh, spin-polarised) on 4 vCPUs.", "r²SCAN single point, 12 runs (spin-polarised): from 12 s (16 atoms, 5×5×5 k-mesh, light settings) to 74 s (32 atoms, 128 k-points) on 16 vCPUs, summing to 7.0 min.", "r²SCAN relaxation, 2 runs (16 atoms, 5×5×5 k-mesh, spin-polarised, 6 steps): 44 to 51 s each on 16 vCPUs (AMD EPYC).", "r²SCAN single point with band energies (32 atoms, 128 k-points, bands at 58 k-points, spin-polarised): 1.8 min on 16 vCPUs (AMD EPYC).", "r²SCAN single point with density of states (32 atoms, 32 k-points, 256-point k-mesh for the density of states, spin-polarised): 58 s on 16 vCPUs (AMD EPYC).", "r²SCAN+SOC single point with density of states (32 atoms, 32 k-points, 256-point k-mesh for the density of states): 3.8 min on 16 vCPUs (AMD EPYC).", "Together these used 4.1 vCPU-hours."]}}